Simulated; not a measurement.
{"property": "capture of carriers at a defect's level", "host": "zinc-blende InP", "formula": "InP", "space_group": "F-43m", "defect": "Rh on a site of In", "symbol": "Rh_In", "level": "(0/-1)", "series": ["Capture at the levels of Rh_In in zinc-blende InP", "Capture at the (0/-1) level of Rh_In in zinc-blende InP, alone and with a neighbouring defect", "Capture at the (0/-1) level of defects on a site of In in zinc-blende InP", "Capture at the (0/-1) level of Rh on a cation's site, in several hosts"], "method": "Every value is calculated by DFT, and not measured, in our plane-wave PAW DFT code. Each is under its method's name: the screened hybrid HSE06; DD-r²SCAN, which is r²SCAN with a share of 1/ε∞ = 0.103 of unscreened exact exchange; the middle-range hybrid HISS; or plain r²SCAN, whose gap is too narrow. The cell has 216 sites, on r²SCAN's lattice, with one mean-value k-point and smooth cutoffs centred on 360 eV (HSE06 and HISS) and 450 eV (DD-r²SCAN and r²SCAN). Each charge's start came from a search of many sites, shapes and spins in r²SCAN and HSE06. HSE06 relaxed those starts. To find two states that a downhill path joins, one charge's structure is then given the other charge and relaxed. Each method relaxed both states at those spins, and followed each along the line through the minima, with closed shells kept unpolarised. Lower electronic states were searched for at both minima's structures, and not at the other points. The points take a looser SCF tolerance than the default, which moved a test's energy by under 0.2 meV. Where the carrier leaves its orbital on the defect, the difference of the two curves is extended as a straight line. Levels have Kumagai and Oba's correction (Phys. Rev. B 89, 195205), and count from that method's own band edges. The ions beyond the cell are added, as a second vibration that a point charge displaces, to the relaxation energies, Huang–Rhys factors, light, barriers and cross-sections. Cross-sections follow Alkauskas, Yan and Van de Walle (Phys. Rev. B 90, 075202), on each method's anharmonic curves. All take HSE06's electron–phonon coupling with the bands within 26 meV of the edge, uncorrected for the cell's charge, and a point charge's Sommerfeld factor at HSE06's harmonic mean mass. That analysis is by our own code. There is no spin–orbit coupling, dispersion term, vibrational entropy or narrowing of the gap by vibrations.", "lab_check": {"result": "This kind missed most of the marks that were set before it was compared with measurements. Only its levels passed. The figures are HSE06's, mostly for Si, Ge and GaN, and no gate oxide or silicon nitride was checked.", "levels": "Passed in HSE06 and DD-r²SCAN, and missed in the other two. 55 of 57 were found, and missed by 0.13 eV on average (10% of the gap), and by up to 0.67. DD-r²SCAN's missed by 0.13, HISS's by 0.18 and r²SCAN's by 0.28. Differences within a host missed by 0.14 eV, which is 90% of their mean size, though those over 0.2 eV had the right sign in 93% of pairs. The only three in oxides (Ga₂O₃ and ZnO) were all about 0.4 eV too shallow (34 to 71% of their depth). HSE06's gaps of GaN and AlN are 8% too narrow, and the other hybrids' 5 to 16% too wide. Oxides' gaps may be further off.", "relaxation_energies": "Missed. 20 were too large by 0.17 eV on average (53% of the measured mean), as an offset and not a factor, and the other hybrids' were larger still. In GaN about 0.07 eV of that comes from how the measured ones are defined. Changes within a host were good to 28%, and those over 0.1 eV had the right sign in 96% of pairs. Ten phonon energies were 37% too low, largely as they leave out the ions beyond the cell.", "light": "Missed. All 16 energies were too low, by 0.45 eV on average (17%; DD-r²SCAN's missed by 12% and HISS's by 11%) and by up to 1.3 in ZnO, though changes over 0.2 eV within a host all had the right sign. Ten widths in GaN were within 11% on average, but their order was unreliable.", "cross_sections": "Missed badly. 30 of 44 got a value. The 16 that release under three times their relaxation energy were off by a median factor of 10, and by up to 10⁵. The other 14 were off by a median factor of about 6,000, and by up to 10¹⁰ or more, nearly all too low, as were all 7 at attractive centres.", "barriers": "Missed. The cross-sections' own had a value for only 11, which missed by 0.02 eV on average, or as much as their size. Of the 16 classical barriers on the curves, 8 were under 0.1 eV, and the rest were 0.12 to 2.3 eV. So a high barrier or a small cross-section here doesn't show that the real capture is slow."}, "known_error": "A random sample, of 69 levels of 25 defects, was repeated in HSE06 in a cell about twice as large, at one k-point. In gaps over 2 eV the levels moved by 0.3% of the gap on average, the relaxation energies by 1.5% of their mean and the barriers by 5% of theirs. In narrower gaps those were 1.3%, 7% and 27%, the last mostly in a few cases. Cross-sections typically moved under twofold, but at worst by over 10⁵ (in Ge). By the later, fuller set of those repeats, about one in nine distances between the minima, and one in seven Huang–Rhys factors, moved by 10% or more. Searching 26 crossings in all coordinates changed their barriers by about 20% of their mean, and lowered 5 by over 0.1 eV. In a small cell, VASP's HSE06 repeated 172 sums of the two relaxation energies to 0.3% of their mean in the wider gaps, and to 0.5% in the narrower. In one more it ended in another electronic state, and was 55% higher. A barrier that rests on an extended curve is rough. Searching 47 defects again, with three times the random moves, found a state that was over 0.1 eV lower at 5 of their 154 stable charges (3%), all in oxides.", "definitions": "Q is the mass-weighted distance along the straight line from the higher charge's minimum (x = 0) to the lower's (x = 1). A charge's relaxation energy is its energy at the other's structure above its own minimum. Its phonon energy is from the cell's curvature along Q about that minimum, and its Huang–Rhys factor counts the phonons in its relaxation. A barrier on the curves is the least classical energy at which the two states meet, with the carrier at its band's edge. Tunnelling or a crossing off the line can make a real activation energy far lower, and a repulsive centre's field adds to it. Marcus's is (released − λ)²/4λ, for the mean relaxation energy λ, where the two are within twofold. A capture is inverted if it releases more than the final charge's relaxation energy. Light's energies are vertical ones, between the level and that band's edge. They're given where they lie in the gap and both charges keep the carrier on the defect, and don't show that it glows. A width is at half height, for a Gaussian. It takes one vibration along the line for all those in the cell, and so is narrower than they would give wherever soft and stiff ones both take part. A cross-section is for direct capture by many phonons alone, into one final structure, and is the coefficient over √(3kT/m), with the density-of-states mass. It leaves out capture through excited or hydrogen-like states, other vibrations, Auger capture and light, so a real one can be far larger. The carrier is taken to be in its band, though many oxides trap holes by themselves. A host's atom between the sites, with an empty site beside it, has sometimes just swung aside by about 1 Å, with its bonds whole. A small v is a vacancy.", "notes_with_values_in_HSE06_unless_they_name_another_method": ["Some of these results are doubtful; see the notes after them."], "band_gap_eV": {"HSE06": 1.35, "DD-r²SCAN": 1.48, "HISS": 1.73, "r²SCAN": 1.03}, "level_above_valence_band_eV": {"HSE06": 0.79, "DD-r²SCAN": 0.83, "HISS": 0.75, "r²SCAN": 0.69}, "distance_between_the_minima_u½Å": {"HSE06": 2.51, "DD-r²SCAN": 2.38, "HISS": 2.49, "r²SCAN": 2.29}, "longest_move_of_an_atom_Å": {"HSE06": 0.13, "DD-r²SCAN": 0.12, "HISS": 0.14, "r²SCAN": 0.1}, "part_of_each_relaxation_energy_from_ions_beyond_the_cell_eV": 0.03, "states": [{"charge": 0, "net_spin_μB": 2, "structure_in_HSE06": "One Rh lies on a 4-fold site of In, with 4 P at 2.30 to 2.37 Å.", "relaxation_energy_eV": {"HSE06": 0.19, "DD-r²SCAN": 0.17, "HISS": 0.23, "r²SCAN": 0.14}, "phonon_energy_meV": {"HSE06": 15, "DD-r²SCAN": 15, "HISS": 17, "r²SCAN": 14}, "Huang_Rhys_factor": {"HSE06": 12.0, "DD-r²SCAN": 11.0, "HISS": 13.0, "r²SCAN": 9.1}}, {"charge": -1, "net_spin_μB": 3, "structure_in_HSE06": "One Rh lies on a 4-fold site of In, with 4 P at 2.37 Å.", "relaxation_energy_eV": {"HSE06": 0.2, "DD-r²SCAN": 0.18, "HISS": 0.24, "r²SCAN": 0.15}, "phonon_energy_meV": {"HSE06": 15, "DD-r²SCAN": 15, "HISS": 17, "r²SCAN": 14}, "Huang_Rhys_factor": {"HSE06": 12.0, "DD-r²SCAN": 11.0, "HISS": 13.0, "r²SCAN": 9.4}}], "electron_capture": {"reaction": "Rh_In(0) + e⁻ → Rh_In(-1)", "centre": "neutral", "energy_released_eV": {"HSE06": 0.56, "DD-r²SCAN": 0.65, "HISS": 0.98, "r²SCAN": 0.34}, "barrier_on_the_curves_eV": {"HSE06": 0.17, "DD-r²SCAN": 0.29, "HISS": 0.57, "r²SCAN": 0.06}, "Marcus's_barrier_eV": {"HSE06": 0.18, "DD-r²SCAN": 0.31, "HISS": 0.58, "r²SCAN": 0.06}, "emitted_light_eV": {"HSE06": 0.36, "DD-r²SCAN": 0.47, "HISS": 0.74, "r²SCAN": 0.19}, "its_width_at_0_K_eV": {"HSE06": 0.14, "DD-r²SCAN": 0.14, "HISS": 0.17, "r²SCAN": 0.13}, "absorbed_light_that_frees_the_carrier_eV": {"HSE06": 0.75, "DD-r²SCAN": 0.82, "HISS": 1.21, "r²SCAN": 0.48}, "direct_multiphonon_cross_section_at_300_K_cm²": {"HSE06": 4e-19, "DD-r²SCAN": 1.3e-20, "HISS": 6.2e-24, "r²SCAN": 1e-17}, "its_range_among_the_hybrids_in_decades": 4.8, "in_HSE06": {"coupling_eV_per_u½Å": 0.001, "coupling_taken_at": "Rh_In(-1)", "Sommerfeld_factor_at_300_K": 1.0, "coefficient_at_300_K_cm³_per_s": 1.6e-11, "cross_section_cm²": {"150 K": 3.3e-20, "450 K": 1.4e-18}, "its_activation_energy_near_300_K_eV": 0.09}}, "hole_capture": {"reaction": "Rh_In(-1) + h⁺ → Rh_In(0)", "centre": "attractive", "energy_released_eV": {"HSE06": 0.79, "DD-r²SCAN": 0.83, "HISS": 0.75, "r²SCAN": 0.69}, "barrier_rests_on_an_extended_curve_in": "HSE06, DD-r²SCAN, HISS and r²SCAN", "barrier_on_the_curves_eV": {"HSE06": 0.52, "DD-r²SCAN": 0.68, "HISS": 0.33, "r²SCAN": 0.57}, "Marcus's_barrier_eV": {"HSE06": 0.47, "DD-r²SCAN": 0.59, "HISS": 0.28, "r²SCAN": 0.49}, "emitted_light_eV": {"HSE06": 0.6, "DD-r²SCAN": 0.65, "HISS": 0.52, "r²SCAN": 0.54}, "its_width_at_0_K_eV": {"HSE06": 0.14, "DD-r²SCAN": 0.13, "HISS": 0.15, "r²SCAN": 0.12}, "absorbed_light_that_frees_the_carrier_eV": {"HSE06": 0.98, "DD-r²SCAN": 1.01, "HISS": 0.99, "r²SCAN": 0.84}, "doubts_on_the_cross_section": "In HSE06 the capture releases over three times its relaxation energy, where one vibration gives far too little, and other routes usually take over. An attractive centre often captures much faster through its hydrogen-like states.", "direct_multiphonon_cross_section_at_300_K_cm²": {"HSE06": 7.6e-20, "DD-r²SCAN": 2.6e-21, "HISS": 9.6e-18, "r²SCAN": 5.9e-20}, "its_range_among_the_hybrids_in_decades": 3.6, "in_HSE06": {"coupling_eV_per_u½Å": 0.012, "coupling_taken_at": "Rh_In(0)", "Sommerfeld_factor_at_300_K": 5.4, "coefficient_at_300_K_cm³_per_s": 1.1e-12, "cross_section_cm²": {"150 K": 4.6e-22, "450 K": 2e-18}, "its_activation_energy_near_300_K_eV": 0.21}}, "agreement_between_methods": {"the_level_lies": {"in the gap's upper half": "HSE06, DD-r²SCAN and r²SCAN", "in the gap's lower half": "HISS"}, "the_lower_barrier_on_the_curves_is": {"the electron's": "HSE06, DD-r²SCAN and r²SCAN", "the hole's": "HISS"}, "the_electron's_capture_is": {"inverted": "HSE06, DD-r²SCAN, HISS and r²SCAN"}, "the_hole's_capture_is": {"inverted": "HSE06, DD-r²SCAN, HISS and r²SCAN"}, "range_of_λ_among_the_hybrids_as_percent_of_its_mean": 29}, "atoms_in_HSE06": {"orbital_that_takes_the_carrier": "By Löwdin's projections at x = 0.5 and one k-point, which can make like atoms differ, it has 30% on Rh1 (mostly d), 23% on P1 (mostly p), 7% on P2 (mostly p) and 6% on P3 (mostly p), and 6% on the half of the atoms that is furthest from the defect.", "bonds_and_near_distances_that_change_most_Å_from_0_to_-1": ["P1–Rh1 2.297 → 2.373", "In3–P1 2.619 → 2.553", "In4–P1 2.613 → 2.553", "In1–P2 2.612 → 2.553", "In2–P3 2.605 → 2.552", "In5–P1 2.593 → 2.553"], "columns": "atom | place at x = 0, in Å from the defect's middle | move to x = 1, in Å | moments at x = 0 and 1, in μB | Bader charges likewise", "nearest_atoms": ["Rh1 | 0.00 0.00 0.00 | -0.03 -0.02 0.02 | 0.93 1.55 | 0.05 0.12", "P1 | -1.29 -1.34 1.35 | -0.11 -0.05 0.04 | 0.04 0.17 | -0.64 -0.79", "P2 | 1.27 1.32 1.44 | 0.07 0.03 -0.06 | 0.14 0.17 | -0.74 -0.79", "P3 | 1.28 -1.44 -1.33 | 0.06 0.05 -0.02 | 0.15 0.17 | -0.75 -0.79", "P4 | -1.40 1.35 -1.35 | 0.01 0.00 -0.01 | 0.17 0.16 | -0.78 -0.79", "In1 | 2.83 2.87 0.03 | 0.04 0.02 0.01 | 0.01 0.03 | 0.97 0.97", "In2 | 2.84 -0.03 -2.88 | 0.03 -0.01 -0.01 | 0.01 0.03 | 0.97 0.97", "In3 | -2.90 -2.90 -0.01 | -0.04 -0.02 0.05 | 0.01 0.03 | 0.97 0.97", "In4 | -2.90 0.01 2.91 | -0.04 -0.05 0.01 | 0.01 0.03 | 0.97 0.97", "In5 | 0.00 -2.93 2.93 | -0.06 0.01 -0.01 | 0.03 0.03 | 0.97 0.97"]}, "curves_in_HSE06": {"columns": "x | Q in u½Å | the cell's energy in eV above its own minimum, of Rh_In(0) | of Rh_In(-1). Brackets mark a point that the curve leaves out, as one charge's electrons are changing their state there or before it, and a dash one that wasn't obtained.", "points": ["-3.99 | -10.00 | 2.598 | (3.791)", "-2.93 | -7.35 | 1.401 | 2.462", "-1.93 | -4.83 | 0.602 | 1.392", "-0.94 | -2.35 | 0.141 | 0.620", "0.00 | 0.00 | 0.000 | 0.168", "0.25 | 0.63 | 0.010 | 0.095", "0.50 | 1.25 | 0.040 | 0.042", "0.75 | 1.88 | 0.090 | 0.011", "1.00 | 2.51 | 0.159 | 0.000", "1.91 | 4.79 | (0.403) | 0.142", "2.87 | 7.18 | – | 0.604", "3.83 | 9.61 | – | 1.404", "4.84 | 12.13 | – | 2.605"]}, "host_crystal": {"primitive_cell_Å": ["2.9534 -2.9534 0.0000", "-2.9534 0.0000 -2.9533", "2.9534 2.9534 0.0000"], "supercell_matrix": [[-3, -6, -3], [-3, 0, 3], [-3, 0, -3]], "nearest_image_Å": 17.7, "means_over_directions_in_r²SCAN": {"optical_permittivity": 9.74, "static_permittivity": 12.7, "mean_longitudinal_optical_phonon_meV": 42}, "masses_of_one_band_and_valley_in_HSE06": {"electron": {"density_of_states": 0.081, "harmonic_mean": 0.081}, "hole": {"density_of_states": 0.68, "harmonic_mean": 0.17}}}, "notes_on_the_results": {"notes_with_values_in_HSE06_unless_they_name_another_method": ["In the search for starts Rh_In(0) had another spin within 0.1 eV, so its spin is undecided.", "In this host bonds that should be equal can come out slightly unequal. "]}, "run_times": ["HSE06 relaxation and search for lower electronic states in our DFT code, 3 runs (216 atoms): 37 to 63 s each on one H100.", "HSE06 in our DFT code: both charges' relaxations, the points of both curves, and the searches for lower electronic states (216 atoms): 586 s on one H100.", "HSE06 relaxation of the perfect supercell, and band edges in the primitive cell, in our DFT code (216 atoms): 14 s on one H100.", "HSE06 electron–phonon couplings with the band edges in our DFT code (216 atoms): 394 s on one H100.", "DD-r²SCAN in our DFT code: both charges' relaxations, the points of both curves, and the searches for lower electronic states (216 atoms): 813 s on one H100.", "DD-r²SCAN relaxation of the perfect supercell, and band edges in the primitive cell, in our DFT code (216 atoms): 17 s on one H100.", "HISS in our DFT code: both charges' relaxations, the points of both curves, and the searches for lower electronic states (216 atoms): 692 s on one H100.", "HISS relaxation of the perfect supercell, and band edges in the primitive cell, in our DFT code (216 atoms): 27 s on one H100.", "r²SCAN in our DFT code: both charges' relaxations, the points of both curves, and the searches for lower electronic states (216 atoms): 8,285 s on 32 vCPUs (Intel Xeon).", "r²SCAN relaxation of the perfect supercell, and band edges in the primitive cell, in our DFT code (216 atoms): 38 s on 32 vCPUs (AMD EPYC)."]}